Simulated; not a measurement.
{"property": "capture of carriers at a defect's level", "host": "α-Al₂O₃", "formula": "Al2O3", "space_group": "R-3c", "defect": "N on a site of O next to N on a site of O", "symbol": "N_O–N_O", "level": "(-1/-2)", "method": "Every value is calculated by DFT, and not measured, in our plane-wave PAW DFT code. Each is under its method's name: the screened hybrid HSE06; DD-r²SCAN, which is r²SCAN with a share of 1/ε∞ = 0.322 of unscreened exact exchange; the middle-range hybrid HISS; or plain r²SCAN, whose gap is too narrow. The cell has 190 sites, on r²SCAN's lattice, with one mean-value k-point and smooth cutoffs centred on 510 eV (HSE06 and HISS) and 540 eV (DD-r²SCAN and r²SCAN). Each charge's start came from a search of many sites, shapes and spins in r²SCAN and HSE06, on an earlier build. HSE06 relaxed those starts. To find two states that a downhill path joins, one charge's structure is then given the other charge and relaxed. Each method relaxed both states at those spins, and followed each along the line through the minima, with closed shells kept unpolarised. Lower electronic states were searched for at both minima's structures, and not at the other points. The points take a looser SCF tolerance than the default, which moved a test's energy by under 0.2 meV. Where the carrier leaves its orbital on the defect, the difference of the two curves is extended as a straight line. Levels have Kumagai and Oba's correction (Phys. Rev. B 89, 195205), and count from that method's own band edges. The ions beyond the cell are added, as a second vibration that a point charge displaces, to the relaxation energies, Huang–Rhys factors, light, barriers and cross-sections. Cross-sections follow Alkauskas, Yan and Van de Walle (Phys. Rev. B 90, 075202), on each method's anharmonic curves. All take HSE06's electron–phonon coupling with the bands within 26 meV of the edge, uncorrected for the cell's charge, and a point charge's Sommerfeld factor at HSE06's harmonic mean mass. That analysis is by our own code. There is no spin–orbit coupling, dispersion term, vibrational entropy or narrowing of the gap by vibrations.", "lab_check": {"result": "This kind missed most of the marks that were set before it was compared with measurements. Only its levels passed. The figures are HSE06's, mostly for Si, Ge and GaN, and no gate oxide or silicon nitride was checked.", "levels": "Passed in HSE06 and DD-r²SCAN, and missed in the other two. 55 of 57 were found, and missed by 0.13 eV on average (10% of the gap), and by up to 0.67. DD-r²SCAN's missed by 0.13, HISS's by 0.18 and r²SCAN's by 0.28. Differences within a host missed by 0.14 eV, which is 90% of their mean size, though those over 0.2 eV had the right sign in 93% of pairs. The only three in oxides (Ga₂O₃ and ZnO) were all about 0.4 eV too shallow (34 to 71% of their depth). HSE06's gaps of GaN and AlN are 8% too narrow, and the other hybrids' 5 to 16% too wide. Oxides' gaps may be further off.", "relaxation_energies": "Missed. 20 were too large by 0.17 eV on average (53% of the measured mean), as an offset and not a factor, and the other hybrids' were larger still. In GaN about 0.07 eV of that comes from how the measured ones are defined. Changes within a host were good to 28%, and those over 0.1 eV had the right sign in 96% of pairs. Ten phonon energies were 37% too low, largely as they leave out the ions beyond the cell.", "light": "Missed. All 16 energies were too low, by 0.45 eV on average (17%; DD-r²SCAN's missed by 12% and HISS's by 11%) and by up to 1.3 in ZnO, though changes over 0.2 eV within a host all had the right sign. Ten widths in GaN were within 11% on average, but their order was unreliable.", "cross_sections": "Missed badly. 30 of 44 got a value. The 16 that release under three times their relaxation energy were off by a median factor of 10, and by up to 10⁵. The other 14 were off by a median factor of about 6,000, and by up to 10¹⁰ or more, nearly all too low, as were all 7 at attractive centres.", "barriers": "Missed. The cross-sections' own had a value for only 11, which missed by 0.02 eV on average, or as much as their size. Of the 16 classical barriers on the curves, 8 were under 0.1 eV, and the rest were 0.12 to 2.3 eV. So a high barrier or a small cross-section here doesn't show that the real capture is slow."}, "known_error": "A random sample, of 69 levels of 25 defects, was repeated in HSE06 in a cell about twice as large, at one k-point. In gaps over 2 eV the levels moved by 0.3% of the gap on average, the relaxation energies by 1.5% of their mean and the barriers by 5% of theirs. In narrower gaps those were 1.3%, 7% and 27%, the last mostly in a few cases. Cross-sections typically moved under twofold, but at worst by over 10⁵ (in Ge). By the later, fuller set of those repeats, about one in nine distances between the minima, and one in seven Huang–Rhys factors, moved by 10% or more. Searching 26 crossings in all coordinates changed their barriers by about 20% of their mean, and lowered 5 by over 0.1 eV. In a small cell, VASP's HSE06 repeated 172 sums of the two relaxation energies to 0.3% of their mean in the wider gaps, and to 0.5% in the narrower. In one more it ended in another electronic state, and was 55% higher. A barrier that rests on an extended curve is rough. Searching 61 defects again, with three times the random moves, found a lower state at 7 of their 183 stable charges (4%).", "definitions": "Q is the mass-weighted distance along the straight line from the higher charge's minimum (x = 0) to the lower's (x = 1). A charge's relaxation energy is its energy at the other's structure above its own minimum. Its phonon energy is from the cell's curvature along Q about that minimum, and its Huang–Rhys factor counts the phonons in its relaxation. A barrier on the curves is the least classical energy at which the two states meet, with the carrier at its band's edge. Tunnelling or a crossing off the line can make a real activation energy far lower, and a repulsive centre's field adds to it. Marcus's is (released − λ)²/4λ, for the mean relaxation energy λ, where the two are within twofold. A capture is inverted if it releases more than the final charge's relaxation energy. Light's energies are vertical ones, between the level and that band's edge. They're given where they lie in the gap and both charges keep the carrier on the defect, and don't show that it glows. A width is at half height, for a Gaussian. It takes one vibration along the line for all those in the cell, and so is narrower than they would give wherever soft and stiff ones both take part. A cross-section is for direct capture by many phonons alone, into one final structure, and is the coefficient over √(3kT/m), with the density-of-states mass. It leaves out capture through excited or hydrogen-like states, other vibrations, Auger capture and light, so a real one can be far larger. The carrier is taken to be in its band, though many oxides trap holes by themselves. A host's atom between the sites, with an empty site beside it, has sometimes just swung aside by about 1 Å, with its bonds whole. A small v is a vacancy.", "notes_with_values_in_HSE06_unless_they_name_another_method": ["Some of these results are doubtful; see the notes after them."], "band_gap_eV": {"HSE06": 8.11, "DD-r²SCAN": 10.15, "HISS": 9.45, "r²SCAN": 7.15}, "level_above_valence_band_eV": {"HSE06": 3.75, "DD-r²SCAN": 4.87, "HISS": 4.35, "r²SCAN": 3.1}, "distance_between_the_minima_u½Å": {"HSE06": 1.48, "DD-r²SCAN": 1.56, "HISS": 1.56, "r²SCAN": 1.41}, "longest_move_of_an_atom_Å": {"HSE06": 0.14, "DD-r²SCAN": 0.13, "HISS": 0.13, "r²SCAN": 0.14}, "part_of_each_relaxation_energy_from_ions_beyond_the_cell_eV": 0.39, "states": [{"charge": -1, "net_spin_μB": 1, "structure_in_HSE06": "One N lies on a 4-fold site of O, with 4 Al at 1.87 to 1.99 Å. One N lies on a 4-fold site of O, with 4 Al at 1.84 to 1.99 Å. Those two atoms are 2.61 Å apart.", "relaxation_energy_eV": {"HSE06": 1.3, "DD-r²SCAN": 1.47, "HISS": 1.48, "r²SCAN": 1.23}, "phonon_energy_meV": {"HSE06": 60, "DD-r²SCAN": 61, "HISS": 62, "r²SCAN": 60}, "Huang_Rhys_factor": {"HSE06": 19.0, "DD-r²SCAN": 21.0, "HISS": 21.0, "r²SCAN": 18.0}}, {"charge": -2, "net_spin_μB": 0, "structure_in_HSE06": "One N lies on a 4-fold site of O, with 4 Al at 1.81 to 1.91 Å. One N lies on a 4-fold site of O, with 4 Al at 1.81 to 1.89 Å. Those two atoms are 2.81 Å apart.", "relaxation_energy_eV": {"HSE06": 1.41, "DD-r²SCAN": 1.54, "HISS": 1.55, "r²SCAN": 1.35}, "phonon_energy_meV": {"HSE06": 63, "DD-r²SCAN": 64, "HISS": 64, "r²SCAN": 64}, "Huang_Rhys_factor": {"HSE06": 20.0, "DD-r²SCAN": 22.0, "HISS": 22.0, "r²SCAN": 18.0}}], "electron_capture": {"reaction": "N_O–N_O(-1) + e⁻ → N_O–N_O(-2)", "centre": "repulsive", "energy_released_eV": {"HSE06": 4.36, "DD-r²SCAN": 5.28, "HISS": 5.09, "r²SCAN": 4.05}, "Marcus's_barrier_eV": {"HSE06": 1.66, "DD-r²SCAN": 2.38, "HISS": 2.12, "r²SCAN": 1.47}, "emitted_light_eV": {"HSE06": 2.95, "DD-r²SCAN": 3.74, "HISS": 3.54, "r²SCAN": 2.7}, "its_width_at_0_K_eV": {"HSE06": 0.77, "DD-r²SCAN": 0.8, "HISS": 0.8, "r²SCAN": 0.76}, "absorbed_light_that_frees_the_carrier_eV": {"HSE06": 5.67, "DD-r²SCAN": 6.75, "HISS": 6.57, "r²SCAN": 5.28}, "doubts_on_the_cross_section": "In HSE06 the capture releases over three times its relaxation energy, where one vibration gives far too little, and other routes usually take over.", "direct_multiphonon_cross_section_at_300_K_cm²": {"HSE06": "under 1e-24", "DD-r²SCAN": "under 1e-24", "HISS": "under 1e-24", "r²SCAN": "under 1e-24"}, "in_HSE06": {"coupling_eV_per_u½Å": 0.0028, "coupling_taken_at": "N_O–N_O(-2)", "Sommerfeld_factor_at_300_K": 0.011}}, "hole_capture": {"reaction": "N_O–N_O(-2) + h⁺ → N_O–N_O(-1)", "centre": "attractive", "energy_released_eV": {"HSE06": 3.75, "DD-r²SCAN": 4.87, "HISS": 4.35, "r²SCAN": 3.1}, "barrier_rests_on_an_extended_curve_in": "HSE06, DD-r²SCAN and HISS", "Marcus's_barrier_eV": {"HSE06": 1.05, "DD-r²SCAN": 1.88, "HISS": 1.33, "r²SCAN": 0.64}, "emitted_light_eV": {"HSE06": 2.45, "DD-r²SCAN": 3.4, "HISS": 2.88, "r²SCAN": 1.87}, "its_width_at_0_K_eV": {"HSE06": 0.71, "DD-r²SCAN": 0.74, "HISS": 0.74, "r²SCAN": 0.69}, "absorbed_light_that_frees_the_carrier_eV": {"HSE06": 5.16, "DD-r²SCAN": 6.41, "HISS": 5.9, "r²SCAN": 4.45}, "doubts_on_the_cross_section": "An attractive centre often captures much faster through its hydrogen-like states.", "direct_multiphonon_cross_section_at_300_K_cm²": {"HSE06": 6.1e-22, "DD-r²SCAN": "under 1e-24", "HISS": 2.7e-23, "r²SCAN": 7.7e-19}, "in_HSE06": {"coupling_eV_per_u½Å": 0.047, "coupling_taken_at": "N_O–N_O(-1)", "Sommerfeld_factor_at_300_K": 31.0, "coefficient_at_300_K_cm³_per_s": 4.9e-15, "cross_section_cm²": {"150 K": 5.1e-22, "450 K": 1.9e-21}, "its_activation_energy_near_300_K_eV": 0.04}}, "agreement_between_methods": {"the_level_lies": {"in the gap's lower half": "HSE06, DD-r²SCAN, HISS and r²SCAN"}, "the_lower_barrier_on_the_curves_is": {"the electron's": "HSE06", "neither, within 0.05 eV or both too high": "DD-r²SCAN", "the hole's": "HISS and r²SCAN"}, "the_electron's_capture_is": {"inverted": "HSE06, DD-r²SCAN, HISS and r²SCAN"}, "the_hole's_capture_is": {"inverted": "HSE06, DD-r²SCAN, HISS and r²SCAN"}, "range_of_λ_among_the_hybrids_as_percent_of_its_mean": 11}, "atoms_in_HSE06": {"orbital_that_takes_the_carrier": "By Löwdin's projections at x = 0.5 and one k-point, which can make like atoms differ, it has 53% on N1 (mostly p) and 26% on N2 (mostly p), and 1% on the half of the atoms that is furthest from the defect.", "bonds_and_near_distances_that_change_most_Å_from_-1_to_-2": ["N1–N2 2.61 → 2.81", "Al7–N2 1.989 → 1.864", "Al1–O1 1.972 → 2.088", "Al6–N1 1.984 → 1.875", "Al3–O3 1.964 → 2.049", "Al1–O2 1.866 → 1.950", "Al1–N1 1.994 → 1.914"], "columns": "atom | place at x = 0, in Å from the defect's middle | move to x = 1, in Å | moments at x = 0 and 1, in μB | Bader charges likewise", "nearest_atoms": ["N1 | 0.43 -0.67 1.03 | 0.07 0.00 0.05 | 0.54 0.00 | -1.90 -2.43", "N2 | -0.43 0.67 -1.03 | -0.04 0.08 -0.10 | 0.22 0.00 | -2.22 -2.43", "Al1 | 1.25 0.58 -0.30 | -0.12 -0.05 0.02 | 0.02 0.00 | 2.56 2.56", "Al2 | -1.16 -0.78 -1.90 | 0.00 0.03 0.01 | 0.01 0.00 | 2.57 2.56", "Al3 | -1.22 -0.79 1.90 | 0.07 0.01 -0.06 | 0.02 0.00 | 2.57 2.56", "Al4 | 1.18 -2.17 0.18 | 0.00 0.04 0.08 | 0.02 0.00 | 2.57 2.56", "Al5 | -1.13 1.92 0.23 | 0.00 0.00 -0.04 | 0.01 0.00 | 2.58 2.57", "Al6 | 1.15 0.63 2.35 | 0.01 -0.07 -0.02 | 0.02 0.00 | 2.58 2.57", "Al7 | -1.18 1.93 -2.38 | 0.00 -0.01 -0.03 | 0.03 0.00 | 2.58 2.57", "O1 | 2.69 0.62 1.04 | 0.03 0.00 0.03 | 0.00 0.00 | -1.73 -1.73", "O2 | 2.16 1.99 -1.11 | -0.01 -0.01 0.01 | 0.00 0.00 | -1.73 -1.73", "O3 | -2.66 -0.78 3.23 | 0.01 0.00 0.00 | 0.00 0.00 | -1.73 -1.73"]}, "curves_in_HSE06": {"columns": "x | Q in u½Å | the cell's energy in eV above its own minimum, of N_O–N_O(-1) | of N_O–N_O(-2). Brackets mark a point that the curve leaves out, as one charge's electrons are changing their state there or before it, and a dash one that wasn't obtained.", "points": ["-1.22 | -1.80 | 1.402 | 4.900", "-0.80 | -1.18 | 0.601 | 3.249", "-0.39 | -0.58 | 0.141 | 1.949", "0.00 | 0.00 | 0.000 | 1.019", "0.25 | 0.37 | 0.058 | 0.577", "0.50 | 0.74 | 0.231 | 0.258", "0.75 | 1.11 | 0.517 | 0.065", "1.00 | 1.48 | 0.910 | 0.000", "1.75 | 2.59 | (2.603) | 0.605", "2.13 | 3.15 | – | 1.407", "2.53 | 3.74 | – | 2.610"]}, "host_crystal": {"primitive_cell_Å": ["-4.7596 0.0000 0.0000", "2.3798 -4.1219 0.0000", "-2.3798 1.3740 4.3321"], "supercell_matrix": [[-2, -3, -1], [0, 2, -1], [3, 0, -1]], "nearest_image_Å": 12.7, "means_over_directions_in_r²SCAN": {"optical_permittivity": 3.1, "static_permittivity": 10.1, "mean_longitudinal_optical_phonon_meV": 108}, "masses_of_one_band_and_valley_in_HSE06": {"electron": {"density_of_states": 0.38, "harmonic_mean": 0.38}, "hole": {"density_of_states": 2.1, "harmonic_mean": 0.9}}}, "notes_on_the_results": {"notes_with_values_in_HSE06_unless_they_name_another_method": ["This N_O–N_O(-2) lies 0.06 eV above the lowest that was found at that charge, and so is metastable. The level between the two charges' lowest states is at 3.69 eV from the valence band's edge.", "In the search for starts this pair at -2 lay above its separated parts at every Fermi level, so there it isn't bound, and would last only while they can't move."]}, "run_times": ["HSE06 relaxation and search for lower electronic states in our DFT code, 4 runs (190 atoms): 20 to 27 s each on one H100.", "HSE06 in our DFT code: both charges' relaxations, the points of both curves, and the searches for lower electronic states (190 atoms): 156 s on one H100.", "HSE06 relaxation of the perfect supercell, and band edges in the primitive cell, in our DFT code (190 atoms): 22 s on one H200.", "HSE06 electron–phonon couplings with the band edges in our DFT code (190 atoms): 119 s on one H100.", "DD-r²SCAN in our DFT code: both charges' relaxations, the points of both curves, and the searches for lower electronic states (190 atoms): 205 s on one H100.", "DD-r²SCAN relaxation of the perfect supercell, and band edges in the primitive cell, in our DFT code (190 atoms): 14 s on one H200.", "HISS in our DFT code: both charges' relaxations, the points of both curves, and the searches for lower electronic states (190 atoms): 184 s on one H100.", "HISS relaxation of the perfect supercell, and band edges in the primitive cell, in our DFT code (190 atoms): 28 s on one H200.", "r²SCAN in our DFT code: both charges' relaxations, the points of both curves, and the searches for lower electronic states (190 atoms): 637 s on 32 vCPUs (Intel Xeon 6975P-C).", "r²SCAN relaxation of the perfect supercell, and band edges in the primitive cell, in our DFT code (190 atoms): 12 s on 32 vCPUs (AMD EPYC)."]}